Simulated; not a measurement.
{"material": "amorphous In₀.₆Y₀.₄O₀.₉₁N₀.₃₉ on GaAs", "family": "amorphous insulators on silicon, germanium and other cubic channels", "design": {"channel": "GaAs", "host": "In", "guest": "Y", "share": 0.4, "nitrogen": 0.3}, "what": "one periodic stack of amorphous In₀.₆Y₀.₄O₀.₉₁N₀.₃₉ and GaAs(001), with two interfaces", "formula": "Ga48In37Y25As40N28O63", "method": "A stack is periodic, with two abrupt interfaces on GaAs(001), and has no native oxide, interlayer, hydrogen or fixed charge. Both of the channel's faces end in Ga. The insulator has just enough extra anions to take the electrons of the faces' cut bonds. The insulator was melted and quenched between the faces by the learned potential PET-MAD, with every mass set to 25 u, under restraints that keep the channel whole, its back bonds free of anions, the anions apart and the film unpolarised. Then r²SCAN relaxed it for up to about eight steps at one k-point, with the channel's inner planes held, and lined up the two sides by the potentials at their atoms. The insulator's edges are medians over 6 cells of the glass alone, which PET-MAD quenched and r²SCAN relaxed. They are from PBE0 with 1/ε∞ of exact exchange, in one snapshot of PET-MAD's zero-point and 300 K vibrations. The channel's edges are HSE06's at r²SCAN's lattice, with the valence edge raised as spin–orbit coupling raises r²SCAN's. The code is our DFT code, but for the channel's lattice and spin–orbit shift and the glass's ε∞, which are VASP's.", "check_against_measurements": {"summary": "This method failed its check, against internal photoemission from one group on 12 channels and photoemission from seven groups on silicon. Between channels, a change in the insulator's conduction edge over the channel's valence edge was 0.68 eV off (root mean square), where 0.5 was allowed and predicting no change gives 0.70. A change of insulator was 0.69 eV off for electrons, against 0.64, and 0.87 for holes, against 0.92. Without silica, both were about twice as far off as predicting no change. Against internal photoemission, the conduction edges of insulators other than silica lay 0.5 eV too low on silicon, on average, and 0.5 eV too high on germanium. Barriers for holes were 0.7 eV too high on average, and Al₂O₃'s and HfO₂'s on silicon 0.9 to 2.3 eV too high. Nine of the alloy channels weren't compared, SiGe among them. The channel's gap, which the barrier for electrons subtracts, is unchecked, as are the density, the permittivity and the bonds.", "properties": {}}, "caveats": ["The potential feels no long-range field, and it sets where the ions near the interface end up, and so the interface's dipole. Melting eight pairs again in r²SCAN moved their mean barriers by up to 0.7 eV, and the standard errors leave that out.", "A stack has a gap if r²SCAN gives it over 0.3 eV at its one k-point. The others are averaged in, and the mean is unsound if they are the majority.", "By our own rule, a cell is partly crystallised if its cations' strongest Bragg peak is over half a perfect crystal's. Glassy ones have 0.15 to 0.4 of it, and some lie between.", "The hybrid's gaps of these glasses can miss those of real films by about 2 eV either way. Silica's is 9.9 eV against a measured 8.9 (Afanas'ev and Stesmans, 2000)."], "this_stack": {"electron_barrier_ev": -0.44, "hole_barrier_ev": 1.439, "r2scan_gap_at_one_k_point_ev": 0.051}, "mean_of_all_stacks": {"electron_barrier_ev": -0.629, "hole_barrier_ev": 1.632, "percent_with_a_gap": 80.0}, "partly_crystallised": false, "strongest_bragg_peak_of_the_cations": 0.161, "mean_atom_of_the_channel_faces": {"bonds_to_insulator_anions": 2.0, "bonds_to_insulator_cations": 0.188, "bonds_along_the_face": 0.0, "share_with_under_four_bonds": 0.062}, "largest_force_left_ev_angstrom": 0.254, "quench_ps": 13.8, "structure_from_learned_potential": {"lattice_angstrom": [[11.336, 0.0, 0.0], [0.0, 11.336, 0.0], [0.0, 0.0, 34.305]], "sites_fractional": [["Ga", 0.0142, 0.0556, 0.423], ["Ga", 0.2619, 0.2534, 0.4136], ["Ga", 0.9419, 0.4642, 0.4159], ["Ga", 0.2882, 0.8038, 0.4188], ["Ga", 0.5207, 0.0138, 0.4112], ["Ga", 0.7471, 0.2373, 0.4071], ["Ga", 0.536, 0.5193, 0.435], ["Ga", 0.7227, 0.7352, 0.4115], ["As", 0.1235, 0.3824, 0.3775], ["As", 0.3796, 0.1254, 0.3697], ["As", 0.1183, 0.8834, 0.3793], ["As", 0.3833, 0.6285, 0.3841], ["As", 0.6124, 0.3795, 0.376], ["As", 0.8826, 0.1211, 0.3696], ["As", 0.6205, 0.8727, 0.3694], ["As", 0.8623, 0.6172, 0.3708], ["Ga", 0.0076, 0.255, 0.3316], ["Ga", 0.2493, 0.0007, 0.3312], ["Ga", 0.9992, 0.7484, 0.3327], ["Ga", 0.2516, 0.5056, 0.3356], ["Ga", 0.4998, 0.2542, 0.3306], ["Ga", 0.7519, 0.9962, 0.3302], ["Ga", 0.4939, 0.7439, 0.3322], ["Ga", 0.7405, 0.493, 0.3307], ["As", 0.125, 0.125, 0.2892], ["As", 0.375, 0.375, 0.2892], ["As", 0.125, 0.625, 0.2892], ["As", 0.375, 0.875, 0.2892], ["As", 0.625, 0.125, 0.2892], ["As", 0.875, 0.375, 0.2892], ["As", 0.625, 0.625, 0.2892], ["As", 0.875, 0.875, 0.2892], ["Ga", 0.0, 0.0, 0.2478], ["Ga", 0.25, 0.25, 0.2478], ["Ga", 0.0, 0.5, 0.2478], ["Ga", 0.25, 0.75, 0.2478], ["Ga", 0.5, 0.0, 0.2478], ["Ga", 0.75, 0.25, 0.2478], ["Ga", 0.5, 0.5, 0.2478], ["Ga", 0.75, 0.75, 0.2478], ["As", 0.125, 0.375, 0.2065], ["As", 0.375, 0.125, 0.2065], ["As", 0.125, 0.875, 0.2065], ["As", 0.375, 0.625, 0.2065], ["As", 0.625, 0.375, 0.2065], ["As", 0.875, 0.125, 0.2065], ["As", 0.625, 0.875, 0.2065], ["As", 0.875, 0.625, 0.2065], ["Ga", 0.0, 0.25, 0.1652], ["Ga", 0.25, 0.0, 0.1652], ["Ga", 0.0, 0.75, 0.1652], ["Ga", 0.25, 0.5, 0.1652], ["Ga", 0.5, 0.25, 0.1652], ["Ga", 0.75, 0.0, 0.1652], ["Ga", 0.5, 0.75, 0.1652], ["Ga", 0.75, 0.5, 0.1652], ["As", 0.125, 0.125, 0.1239], ["As", 0.375, 0.375, 0.1239], ["As", 0.125, 0.625, 0.1239], ["As", 0.375, 0.875, 0.1239], ["As", 0.625, 0.125, 0.1239], ["As", 0.875, 0.375, 0.1239], ["As", 0.625, 0.625, 0.1239], ["As", 0.875, 0.875, 0.1239], ["Ga", 0.002, 0.9999, 0.0807], ["Ga", 0.2541, 0.241, 0.082], ["Ga", 0.9982, 0.5006, 0.0821], ["Ga", 0.2497, 0.7541, 0.0835], ["Ga", 0.5037, 0.0002, 0.0798], ["Ga", 0.7554, 0.2459, 0.0808], ["Ga", 0.5108, 0.4962, 0.0831], ["Ga", 0.75, 0.7494, 0.0794], ["As", 0.1351, 0.3778, 0.0455], ["As", 0.3748, 0.1208, 0.0359], ["As", 0.1248, 0.8697, 0.0404], ["As", 0.3903, 0.6362, 0.0475], ["As", 0.6268, 0.3677, 0.0402], ["As", 0.8951, 0.1364, 0.0357], ["As", 0.6246, 0.8747, 0.0357], ["As", 0.8767, 0.6193, 0.0368], ["Ga", 0.0254, 0.2915, 0.9924], ["Ga", 0.2628, 0.9722, 0.9958], ["Ga", 0.0441, 0.7042, 0.9991], ["Ga", 0.2679, 0.5102, 0.0096], ["Ga", 0.4637, 0.2835, 0.9971], ["Ga", 0.771, 0.9991, 0.9997], ["Ga", 0.4668, 0.7531, 0.9932], ["Ga", 0.775, 0.463, 0.997], ["O", 0.1776, 0.4165, 0.5016], ["Y", 0.3437, 0.3465, 0.5189], ["O", 0.2919, 0.487, 0.7845], ["O", 0.3564, 0.7952, 0.6194], ["Y", 0.0052, 0.0187, 0.7056], ["Y", 0.9453, 0.9207, 0.906], ["In", 0.838, 0.508, 0.8152], ["N", 0.5687, 0.8515, 0.8745], ["O", 0.9951, 0.2037, 0.6727], ["In", 0.1981, 0.8814, 0.6339], ["N", 0.3604, 0.2439, 0.4585], ["O", 0.2318, 0.0218, 0.9456], ["N", 0.7345, 0.0197, 0.6137], ["Y", 0.8914, 0.4692, 0.9123], ["O", 0.0827, 0.554, 0.9044], ["O", 0.4889, 0.2747, 0.6295], ["In", 0.376, 0.4373, 0.727], ["N", 0.6475, 0.1094, 0.4366], ["Y", 0.1383, 0.2811, 0.7116], ["O", 0.0926, 0.8316, 0.5833], ["Y", 0.1435, 0.8656, 0.5196], ["N", 0.5454, 0.6953, 0.9487], ["O", 0.503, 0.0186, 0.5881], ["Y", 0.1956, 0.9163, 0.8446], ["N", 0.6293, 0.1527, 0.866], ["Y", 0.2269, 0.4296, 0.9239], ["O", 0.4033, 0.7816, 0.7535], ["In", 0.3079, 0.1123, 0.7625], ["In", 0.043, 0.6364, 0.8499], ["In", 0.8587, 0.97, 0.7999], ["Y", 0.764, 0.7302, 0.509], ["N", 0.8089, 0.8196, 0.4492], ["In", 0.587, 0.6288, 0.7138], ["O", 0.7002, 0.2568, 0.5229], ["O", 0.1984, 0.2496, 0.7842], ["In", 0.1922, 0.152, 0.9036], ["In", 0.5508, 0.0094, 0.8376], ["O", 0.3962, 0.5153, 0.9029], ["N", 0.7736, 0.9894, 0.9458], ["O", 0.9661, 0.7696, 0.5122], ["O", 0.545, 0.6157, 0.8358], ["O", 0.9068, 0.7395, 0.6574], ["O", 0.7926, 0.6634, 0.785], ["O", 0.1938, 0.0871, 0.7122], ["O", 0.4139, 0.4868, 0.5648], ["In", 0.8126, 0.1658, 0.6547], ["O", 0.9659, 0.3194, 0.5362], ["N", 0.404, 0.919, 0.4456], ["O", 0.5629, 0.276, 0.9541], ["Y", 0.1102, 0.1674, 0.6185], ["O", 0.7356, 0.5161, 0.7016], ["Y", 0.345, 0.6815, 0.5693], ["O", 0.6308, 0.6504, 0.4485], ["Y", 0.5566, 0.2363, 0.4791], ["O", 0.0678, 0.0402, 0.8773], ["N", 0.9869, 0.5249, 0.5986], ["O", 0.5284, 0.0325, 0.695], ["Y", 0.1741, 0.7251, 0.9279], ["O", 0.3351, 0.8558, 0.5345], ["In", 0.4644, 0.6869, 0.8891], ["Y", 0.386, 0.1412, 0.6629], ["N", 0.9755, 0.5681, 0.4585], ["N", 0.1948, 0.7679, 0.6862], ["Y", 0.9139, 0.9346, 0.6013], ["In", 0.5281, 0.4871, 0.9471], ["In", 0.6414, 0.8571, 0.9322], ["N", 0.9555, 0.035, 0.4745], ["N", 0.3069, 0.7838, 0.8803], ["In", 0.2175, 0.8249, 0.7444], ["O", 0.9886, 0.0885, 0.5747], ["In", 0.616, 0.8776, 0.5768], ["In", 0.5481, 0.9028, 0.7491], ["N", 0.0217, 0.4864, 0.8172], ["O", 0.8398, 0.6105, 0.8678], ["Y", 0.8275, 0.3803, 0.4967], ["In", 0.3478, 0.0442, 0.5594], ["In", 0.5666, 0.1767, 0.7364], ["N", 0.1651, 0.6011, 0.9795], ["Y", 0.6266, 0.3991, 0.657], ["O", 0.5182, 0.9982, 0.9465], ["O", 0.2213, 0.3115, 0.5768], ["O", 0.267, 0.0503, 0.6175], ["In", 0.0271, 0.1468, 0.5181], ["In", 0.9955, 0.6809, 0.5652], ["Y", 0.0425, 0.2858, 0.8245], ["In", 0.1459, 0.5792, 0.4795], ["N", 0.5486, 0.7193, 0.5397], ["O", 0.013, 0.7989, 0.9542], ["In", 0.7726, 0.9971, 0.4663], ["Y", 0.3781, 0.6539, 0.7994], ["O", 0.9006, 0.1449, 0.8066], ["In", 0.7625, 0.2332, 0.837], ["In", 0.76, 0.6827, 0.6277], ["Y", 0.6223, 0.1777, 0.5795], ["In", 0.9797, 0.7547, 0.4452], ["N", 0.1994, 0.0612, 0.5213], ["O", 0.7646, 0.5318, 0.5326], ["O", 0.3279, 0.0477, 0.8678], ["N", 0.461, 0.5297, 0.6769], ["O", 0.9052, 0.3865, 0.974], ["In", 0.0996, 0.435, 0.5576], ["Y", 0.1091, 0.5349, 0.7618], ["In", 0.8106, 0.381, 0.7365], ["O", 0.1191, 0.2753, 0.9491], ["Y", 0.8529, 0.7383, 0.7293], ["O", 0.717, 0.492, 0.947], ["In", 0.3489, 0.6734, 0.6652], ["O", 0.1802, 0.7069, 0.7926], ["Y", 0.3344, 0.4069, 0.6212], ["N", 0.842, 0.3445, 0.4352], ["O", 0.1721, 0.6364, 0.5386], ["In", 0.5723, 0.5338, 0.533], ["N", 0.3741, 0.4141, 0.979], ["O", 0.1557, 0.1303, 0.4304], ["N", 0.2002, 0.3102, 0.8699], ["O", 0.0659, 0.7951, 0.8744], ["O", 0.9924, 0.6138, 0.7207], ["N", 0.4002, 0.2527, 0.7226], ["O", 0.2171, 0.9617, 0.7835], ["O", 0.1941, 0.4708, 0.7057], ["N", 0.5143, 0.4388, 0.4832], ["In", 0.2945, 0.0709, 0.4677], ["In", 0.6314, 0.1312, 0.9257], ["Y", 0.0684, 0.6104, 0.6638], ["O", 0.7011, 0.2632, 0.7044], ["O", 0.8468, 0.8854, 0.8536], ["O", 0.9506, 0.8938, 0.7534], ["O", 0.2388, 0.5774, 0.6234], ["Y", 0.7124, 0.7508, 0.8374], ["N", 0.748, 0.2936, 0.6173], ["In", 0.3269, 0.3372, 0.826], ["O", 0.5049, 0.541, 0.7604], ["N", 0.7239, 0.3732, 0.7946], ["O", 0.6639, 0.915, 0.5131], ["In", 0.6661, 0.9327, 0.6667], ["O", 0.8859, 0.3333, 0.8691], ["O", 0.8151, 0.0264, 0.6947], ["In", 0.3801, 0.9345, 0.9136], ["O", 0.2378, 0.2718, 0.655], ["O", 0.6129, 0.7878, 0.6302], ["In", 0.4875, 0.8316, 0.4942], ["O", 0.0451, 0.9819, 0.6461], ["O", 0.6812, 0.9101, 0.7964], ["O", 0.6826, 0.5292, 0.612], ["O", 0.3367, 0.8369, 0.9737], ["In", 0.5511, 0.4327, 0.8102], ["O", 0.4593, 0.1928, 0.5351], ["N", 0.6607, 0.7977, 0.7139], ["O", 0.8207, 0.7694, 0.5746], ["N", 0.488, 0.06, 0.7797], ["O", 0.1833, 0.7597, 0.4621], ["In", 0.8275, 0.4303, 0.5877], ["O", 0.9874, 0.3549, 0.7479]]}, "structure_after_r2scan": {"lattice_angstrom": [[11.336, 0.0, 0.0], [0.0, 11.336, 0.0], [0.0, 0.0, 34.305]], "sites_fractional": [["Ga", 0.9655, 0.1782, 0.4367], ["Ga", 0.2465, 0.2577, 0.4148], ["Ga", 0.9478, 0.4696, 0.4131], ["Ga", 0.2865, 0.8087, 0.4219], ["Ga", 0.5095, 0.0196, 0.4128], ["Ga", 0.7369, 0.237, 0.4066], ["Ga", 0.5397, 0.525, 0.436], ["Ga", 0.7307, 0.7435, 0.4121], ["As", 0.1209, 0.3851, 0.3744], ["As", 0.3705, 0.1294, 0.3709], ["As", 0.1245, 0.8747, 0.3754], ["As", 0.3838, 0.6322, 0.3847], ["As", 0.6105, 0.3844, 0.3756], ["As", 0.8787, 0.1149, 0.3706], ["As", 0.6159, 0.8767, 0.3714], ["As", 0.8588, 0.6201, 0.3688], ["Ga", 0.0029, 0.2505, 0.3322], ["Ga", 0.2481, 0.0004, 0.3313], ["Ga", 0.0005, 0.7464, 0.3319], ["Ga", 0.254, 0.5078, 0.3351], ["Ga", 0.4976, 0.2524, 0.3313], ["Ga", 0.7478, 0.9949, 0.3309], ["Ga", 0.494, 0.745, 0.333], ["Ga", 0.7394, 0.4927, 0.3298], ["As", 0.125, 0.125, 0.2892], ["As", 0.375, 0.375, 0.2892], ["As", 0.125, 0.625, 0.2892], ["As", 0.375, 0.875, 0.2892], ["As", 0.625, 0.125, 0.2892], ["As", 0.875, 0.375, 0.2892], ["As", 0.625, 0.625, 0.2892], ["As", 0.875, 0.875, 0.2892], ["Ga", 0.0, 0.0, 0.2478], ["Ga", 0.25, 0.25, 0.2478], ["Ga", 0.0, 0.5, 0.2478], ["Ga", 0.25, 0.75, 0.2478], ["Ga", 0.5, 0.0, 0.2478], ["Ga", 0.75, 0.25, 0.2478], ["Ga", 0.5, 0.5, 0.2478], ["Ga", 0.75, 0.75, 0.2478], ["As", 0.125, 0.375, 0.2065], ["As", 0.375, 0.125, 0.2065], ["As", 0.125, 0.875, 0.2065], ["As", 0.375, 0.625, 0.2065], ["As", 0.625, 0.375, 0.2065], ["As", 0.875, 0.125, 0.2065], ["As", 0.625, 0.875, 0.2065], ["As", 0.875, 0.625, 0.2065], ["Ga", 0.0, 0.25, 0.1652], ["Ga", 0.25, 0.0, 0.1652], ["Ga", 0.0, 0.75, 0.1652], ["Ga", 0.25, 0.5, 0.1652], ["Ga", 0.5, 0.25, 0.1652], ["Ga", 0.75, 0.0, 0.1652], ["Ga", 0.5, 0.75, 0.1652], ["Ga", 0.75, 0.5, 0.1652], ["As", 0.125, 0.125, 0.1239], ["As", 0.375, 0.375, 0.1239], ["As", 0.125, 0.625, 0.1239], ["As", 0.375, 0.875, 0.1239], ["As", 0.625, 0.125, 0.1239], ["As", 0.875, 0.375, 0.1239], ["As", 0.625, 0.625, 0.1239], ["As", 0.875, 0.875, 0.1239], ["Ga", 0.002, 0.9992, 0.0806], ["Ga", 0.2531, 0.2407, 0.0817], ["Ga", 0.9966, 0.5013, 0.0822], ["Ga", 0.2483, 0.7551, 0.0836], ["Ga", 0.5016, 0.0004, 0.0797], ["Ga", 0.7547, 0.2454, 0.0811], ["Ga", 0.5096, 0.4956, 0.0833], ["Ga", 0.7493, 0.7495, 0.0794], ["As", 0.1293, 0.3749, 0.0455], ["As", 0.3691, 0.1162, 0.0351], ["As", 0.1248, 0.8695, 0.0397], ["As", 0.3872, 0.635, 0.0475], ["As", 0.6221, 0.3645, 0.0408], ["As", 0.8921, 0.1342, 0.0356], ["As", 0.6196, 0.8714, 0.0358], ["As", 0.8733, 0.6176, 0.0366], ["Ga", 0.0178, 0.2852, 0.9925], ["Ga", 0.2604, 0.9681, 0.9921], ["Ga", 0.0403, 0.7048, 0.9994], ["Ga", 0.2619, 0.5065, 0.0104], ["Ga", 0.457, 0.2797, 0.998], ["Ga", 0.764, 0.9976, 0.0007], ["Ga", 0.4609, 0.7495, 0.9925], ["Ga", 0.7684, 0.4596, 0.9978], ["O", 0.1502, 0.428, 0.5073], ["Y", 0.3229, 0.3571, 0.5197], ["O", 0.2773, 0.4993, 0.7887], ["O", 0.3537, 0.7959, 0.6208], ["Y", 0.007, 0.0309, 0.7128], ["Y", 0.9414, 0.925, 0.9082], ["In", 0.8215, 0.5186, 0.8141], ["N", 0.5512, 0.8562, 0.8762], ["O", 0.9849, 0.2065, 0.6792], ["In", 0.1997, 0.8834, 0.6366], ["N", 0.3369, 0.245, 0.4609], ["O", 0.2245, 0.0111, 0.9411], ["N", 0.7151, 0.0157, 0.6137], ["Y", 0.8777, 0.4656, 0.9141], ["O", 0.0686, 0.5507, 0.9079], ["O", 0.4791, 0.2708, 0.6319], ["In", 0.3657, 0.449, 0.7304], ["N", 0.6356, 0.1185, 0.4365], ["Y", 0.1295, 0.2959, 0.7162], ["O", 0.0767, 0.8395, 0.589], ["Y", 0.1407, 0.8536, 0.5253], ["N", 0.5427, 0.6903, 0.9488], ["O", 0.5015, 0.009, 0.5748], ["Y", 0.1816, 0.9083, 0.8409], ["N", 0.6189, 0.1537, 0.8675], ["Y", 0.2158, 0.4257, 0.9256], ["O", 0.397, 0.7942, 0.7609], ["In", 0.2994, 0.1208, 0.7655], ["In", 0.0185, 0.6367, 0.8558], ["In", 0.8469, 0.9775, 0.8056], ["Y", 0.7683, 0.7214, 0.5064], ["N", 0.8194, 0.8331, 0.4491], ["In", 0.5818, 0.6274, 0.7168], ["O", 0.6749, 0.252, 0.5255], ["O", 0.1849, 0.2578, 0.7836], ["In", 0.1841, 0.148, 0.9013], ["In", 0.53, 0.017, 0.8392], ["O", 0.387, 0.5084, 0.9037], ["N", 0.7663, 0.989, 0.9466], ["O", 0.9691, 0.7494, 0.5139], ["O", 0.5401, 0.6169, 0.8386], ["O", 0.8951, 0.7407, 0.6557], ["O", 0.7761, 0.6743, 0.7847], ["O", 0.201, 0.102, 0.7105], ["O", 0.409, 0.4857, 0.5643], ["In", 0.8039, 0.162, 0.6556], ["O", 0.9475, 0.3193, 0.5465], ["N", 0.3936, 0.9286, 0.4477], ["O", 0.5538, 0.2748, 0.9542], ["Y", 0.105, 0.1646, 0.6272], ["O", 0.7236, 0.5087, 0.7026], ["Y", 0.3534, 0.6831, 0.5706], ["O", 0.6482, 0.6459, 0.4475], ["Y", 0.5326, 0.2349, 0.4816], ["O", 0.0602, 0.0381, 0.8741], ["N", 0.9744, 0.5276, 0.6035], ["O", 0.5205, 0.0376, 0.6966], ["Y", 0.1725, 0.7279, 0.928], ["O", 0.3302, 0.8564, 0.5363], ["In", 0.4569, 0.6805, 0.8918], ["Y", 0.3699, 0.1489, 0.6704], ["N", 0.9785, 0.5879, 0.4497], ["N", 0.1958, 0.7666, 0.6877], ["Y", 0.9019, 0.9263, 0.6188], ["In", 0.5198, 0.4781, 0.9478], ["In", 0.6322, 0.8577, 0.9335], ["N", 0.8948, 0.1287, 0.484], ["N", 0.2998, 0.77, 0.8747], ["In", 0.2195, 0.8314, 0.7443], ["O", 0.971, 0.0884, 0.5889], ["In", 0.6256, 0.8747, 0.5749], ["In", 0.5424, 0.9073, 0.751], ["N", 0.0045, 0.4963, 0.8186], ["O", 0.8232, 0.6111, 0.8691], ["Y", 0.8216, 0.3388, 0.4986], ["In", 0.3326, 0.0497, 0.5608], ["In", 0.5584, 0.183, 0.7396], ["N", 0.1633, 0.6024, 0.9799], ["Y", 0.6181, 0.3958, 0.6586], ["O", 0.5064, 0.9973, 0.9465], ["O", 0.2127, 0.3087, 0.5786], ["O", 0.2685, 0.0555, 0.6202], ["In", 0.0064, 0.1375, 0.5325], ["In", 0.9856, 0.6861, 0.5722], ["Y", 0.0265, 0.2937, 0.8246], ["In", 0.1137, 0.5953, 0.4882], ["N", 0.5483, 0.7136, 0.5375], ["O", 0.0113, 0.8009, 0.955], ["In", 0.7617, 0.0056, 0.4677], ["Y", 0.3636, 0.6654, 0.8062], ["O", 0.8846, 0.1543, 0.8061], ["In", 0.7485, 0.2402, 0.8388], ["In", 0.7468, 0.6746, 0.6272], ["Y", 0.6017, 0.1765, 0.5823], ["In", 0.9905, 0.7735, 0.4376], ["N", 0.1748, 0.0539, 0.5243], ["O", 0.7647, 0.5125, 0.5299], ["O", 0.3238, 0.0382, 0.8625], ["N", 0.4561, 0.5287, 0.6788], ["O", 0.8983, 0.3826, 0.9749], ["In", 0.0872, 0.4333, 0.5652], ["Y", 0.0974, 0.5552, 0.7659], ["In", 0.8001, 0.3777, 0.7386], ["O", 0.1118, 0.2671, 0.9493], ["Y", 0.8416, 0.7566, 0.7303], ["O", 0.7077, 0.4865, 0.9478], ["In", 0.3459, 0.6712, 0.6659], ["O", 0.1724, 0.7253, 0.7933], ["Y", 0.3305, 0.4054, 0.6216], ["N", 0.873, 0.3267, 0.4323], ["O", 0.1755, 0.6531, 0.5427], ["In", 0.5728, 0.5269, 0.533], ["N", 0.3669, 0.41, 0.9801], ["O", 0.1253, 0.1495, 0.4323], ["N", 0.1874, 0.3098, 0.8701], ["O", 0.0578, 0.7966, 0.8766], ["O", 0.9806, 0.6293, 0.7228], ["N", 0.3952, 0.2654, 0.7266], ["O", 0.1889, 0.9753, 0.7797], ["O", 0.1825, 0.4838, 0.7103], ["N", 0.5081, 0.4382, 0.4816], ["In", 0.2619, 0.0744, 0.4695], ["In", 0.6245, 0.1286, 0.9273], ["Y", 0.0635, 0.6131, 0.6673], ["O", 0.6994, 0.2521, 0.7066], ["O", 0.8365, 0.8848, 0.8573], ["O", 0.9322, 0.9073, 0.7571], ["O", 0.234, 0.5748, 0.6253], ["Y", 0.6975, 0.7573, 0.8391], ["N", 0.7384, 0.2898, 0.6192], ["In", 0.3133, 0.3461, 0.8274], ["O", 0.4924, 0.5504, 0.7635], ["N", 0.7099, 0.3781, 0.7958], ["O", 0.6616, 0.9067, 0.5094], ["In", 0.6439, 0.9277, 0.6652], ["O", 0.877, 0.3304, 0.871], ["O", 0.832, 0.9985, 0.684], ["In", 0.3777, 0.9272, 0.9092], ["O", 0.2271, 0.2869, 0.6584], ["O", 0.6012, 0.7808, 0.6281], ["In", 0.4804, 0.8401, 0.4972], ["O", 0.0563, 0.9829, 0.6551], ["O", 0.6707, 0.9163, 0.7984], ["O", 0.6698, 0.5216, 0.6102], ["O", 0.3301, 0.8295, 0.971], ["In", 0.5378, 0.4392, 0.8126], ["O", 0.432, 0.2036, 0.5377], ["N", 0.6465, 0.8003, 0.7134], ["O", 0.8102, 0.7697, 0.5751], ["N", 0.4773, 0.0642, 0.7806], ["O", 0.1755, 0.7728, 0.463], ["In", 0.82, 0.4228, 0.5876], ["O", 0.9762, 0.3623, 0.7513]]}, "definitions": "The barrier for holes is the channel's valence edge less the insulator's, and that for electrons is the insulator's conduction edge less the channel's. By our own rule, the glass's valence edge passes over one filled level for every 20 anions, which in oxides usually puts it 0.2 to 0.7 eV under the highest, and with nitrogen can put it further. Its conduction edge passes over up to as many empty levels that are spread over fewer than ten atoms.", "run_times": ["r²SCAN and HSE06 on the channel's crystal in our DFT code (8 atoms): 46 s on 16 vCPUs (Intel Xeon).", "melt, quench and vibrations of the glass with PET-MAD, 6 runs (115 atoms): 1,806 to 2,741 s each on 4 vCPUs (AMD EPYC).", "r²SCAN relaxation of the glass in our DFT code, 6 runs (115 atoms): 207 to 934 s each on 16 vCPUs (AMD EPYC, Intel Xeon).", "levels of the glass in our DFT code, once with HSE06 and twice with dielectric-dependent PBE0, 6 runs (115 atoms): 429 to 728 s each on 16 vCPUs (AMD EPYC, Intel Xeon).", "melt and quench of the insulator on the channel with PET-MAD, 10 runs (241 atoms): 912 to 1,546 s each on 16 vCPUs (AMD EPYC).", "r²SCAN relaxation of the stack in our DFT code, 10 runs (241 atoms): 264 to 825 s each on 16 vCPUs (AMD EPYC, Intel Xeon)."]}